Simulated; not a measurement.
{"formula": "ErAu4", "space_group": "I4/m", "property": "orbital make-up of the electronic states", "method": {"name": "r²SCAN, with Löwdin's projections of the states", "program": "our DFT code", "known_error": "In our tests on 61 crystals, our DFT code and VASP agreed within 0.05 eV on a centre and 1 point on a share nine times in ten, but another choice of orbitals often changes a share by 10 to 60% of itself, and typically moves a centre by 0.1 eV, or by 0.3 for an early metal's d and 0.7 for a metal's p."}, "notes": ["Our DFT code projects the states on free atoms' orbitals, made orthogonal by Löwdin's method, and our own script averages over energy, so counts and shares are approximate.", "A shell's centre is the mean energy of the middle 80% of its filled states, over all its element's atoms, and its marks are the means around their 10% and 90% points. Its count includes its share of the bonds, so a formally empty shell has one too.", "Energies are from the Fermi level, and states are counted down to −12 eV, or −17 for Er 5d. A shell may have gaps between its marks, so its centre is a mean and needn't be a level. Weight in a distant band can pull a mark far out, and the centre too.", "Densities of states are of both spins, and are converged to about 5%, except beside narrow peaks and in dips. Those at the Fermi level are averaged over about 0.1 eV, so beside a steep edge they take in its tail.", "The d shell of Er is wide enough to take in part of the neighbours' states, so its weight in the filled states and at the Fermi level can be too high.", "These states are calculated without spin–orbit coupling, which would split Au 5d.", "The remaining notes are on the crystal's structure and ground state.", "Er is calculated as trivalent, with its 4f electrons held in the core, so their moment and levels are left out. Its PAW file is pslibrary's, regenerated with an added f projector that was set by agreement with VASP.", "The ground state's values with spin–orbit coupling are our DFT code's without it, plus the changes that VASP finds in r²SCAN, since our DFT code can't add it with our PAW files that hold 4f electrons in the core."], "caution": "Some of these results are doubtful; see the notes after them.", "values": {"filled_shells": {"Er 5d": {"electrons_per_atom": 2.4, "centre_eV": -3.39, "lower_mark_eV": -6.6, "upper_mark_eV": -0.4}, "Au 5d": {"electrons_per_atom": 9.7, "centre_eV": -4.67, "lower_mark_eV": -6.3, "upper_mark_eV": -3.0}}, "states_at_the_fermi_level_per_eV_per_atom": 0.28, "mean_states_per_eV_per_atom_in_ranges_from_the_fermi_level": {"−1.5 to 0 eV": 0.31, "−0.3 to 0 eV": 0.31, "0 to 0.3 eV": 0.22, "0 to 1.5 eV": 0.27}, "shares_at_the_fermi_level_percent": {"Er 5d": 40, "Au 5d": 14, "the rest": 46}, "states_at_the_fermi_level_per_eV_per_atom_of_its_element": {"Er 5d": 0.56, "Au 5d": 0.051}}, "structure": {"cell": {"a": 6.716, "c": 4.157}, "sites": [["Er", "2a", 0, 0, 0], ["Au", "8h", 0.1994, 0.3996, 0]], "relaxed_in": "r²SCAN", "starting_structure": "a calculated one from the Materials Project"}, "ground_state": {"method": "r²SCAN", "program": "our DFT code", "energy_above_hull_meV_per_atom": 0, "magnetic_order_without_4f_moments": "none"}, "notes_on_the_results": {"notes": ["Within 1.5 eV of the Fermi level the density of states, per eV and atom and averaged over about 0.1 eV, is highest (0.47) at the upper end of that range. Within 1.5 eV of the Fermi level it is lowest (0.15) at +0.60 eV.", "The rest of the states lies in shells that aren't named, such as most elements' outer s, or in no orbital, as between the atoms. At the Fermi level it is so large that the named shells are a poor description. Most metals' empty p shells aren't projected on, so their neighbours' counts and shares take in part of that weight."]}, "run_times": {"this_property": ["Our DFT code, r²SCAN single point with density of states (5 atoms, 10×10×10 k-mesh, 19×19×19 k-mesh for the density of states): 19 s on 16 vCPUs (AMD EPYC)."]}}